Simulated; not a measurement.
{"formula": "LiMoBr6", "space_group": "C2/m", "property": "refractive index and optical absorption", "method": {"name": "r²SCAN+U+rVV10 by independent particles, moved to HSE06's gap, without excitons, local fields, phonons or spin–orbit coupling", "program": "dft", "known_error": "We have no test on magnets, and in our tests on 54 other crystals with direct gaps over 1.2 eV, it missed the refractive index measured below the gap by 3% on average."}, "notes": ["The onsets share the error of HSE06's gap. In our one test on a magnet of a 4d or 5d metal HSE06's gap was about 2 eV wider than the measured one, and in 44 magnetic insulators of 3d metals it missed by 0.7 eV on average.", "The remaining notes are on the crystal's structure and ground state.", "r²SCAN+U+rVV10 can choose the wrong magnetic order, or give one to a crystal that really has none."], "caution": "Some of these results are doubtful; see the notes after them.", "values": {"refractive_index_at_long_wavelengths": 2.84, "electronic_permittivity": 8.07, "refractive_index_at_589_nm": 2.22, "refractive_index_at_589_nm_by_polarisation": {"along b": 1.59, "nearly perpendicular to the bc plane": 2.14, "at 4° from c": 2.79}, "birefringence_at_long_wavelengths": 0.533, "birefringence_at_589_nm": 1.204, "abbe_number": null, "onset_of_direct_absorption_at_1_per_μm_eV": 1.19, "onset_above_band_gap_eV": 0.13, "onset_of_direct_absorption_at_10_per_μm_eV": 1.26, "direct_absorption_at_589_nm_per_μm": 33, "efficiency_of_an_ideal_solar_cell_0.5_μm_thick_by_direct_absorption_percent": 28.6}, "structure": {"cell": {"a": 6.573, "b": 11.08, "c": 6.498, "beta": 111.34}, "sites": [["Li", "2a", 0, 0, 0], ["Mo", "2d", 0, 0.5, 0.5], ["Br", "4i", 0.2686, 0, 0.7258], ["Br", "8j", 0.2402, 0.3388, 0.7469]], "relaxed_in": "r²SCAN+U+rVV10 (U = 2.7 eV on Mo)", "starting_structure": "a calculated one from the Alexandria database"}, "ground_state": {"method": "r²SCAN+U+rVV10", "program": "dft", "energy_above_hull_meV_per_atom": 126, "magnetic_order": "ferromagnetic"}, "notes_on_the_results": {"notes": ["Every transition is moved up by 0.82 eV, which makes the least direct gap 1.18 eV, as in HSE06. The band gap in HSE06 is 1.06 eV, and without phonons nothing is absorbed between the two.", "The transition across r²SCAN+U+rVV10's least direct gap, at Γ, is weak: its Kane energy 2|p|²/m is 0.28 eV, as a mean over polarisations. That is summed over the 2 transitions within about 0.03 eV of the lowest. The first transition at that point whose mean Kane energy is 1 eV or more lies 2.85 eV higher. But absorption is strong just above that gap, so the transition across the least direct gap doesn't describe the edge.", "Some polarisation reaches 1 per μm at 1.18 eV, and at 1.29 eV all of them do, a spread of 0.11 eV. The first polarisation lies nearly perpendicular to the ab plane and the last along b, 90° apart.", "Up to 8 eV, the mean ε₂, smoothed by 0.1 eV, has peaks of 11 at 1.6 eV, 3.2 at 3.7 eV, 4.0 at 5.1 eV and 3.8 at 6.8 eV.", "Light of 589 nm lies above the direct gap, so the index there is the real part of a complex one, which we haven't tested and which can change fast with the wavelength. The mean index doesn't rise from 656 nm to 486, where it is 2.17 and 1.37, so it has no Abbe number.", "Sunlight (AM1.5G) offers 45.1 mA/cm² above the band gap of 1.06 eV, of which a film 500 nm thick on a mirror, with no reflection at its front, absorbs 40.4 by direct transitions. With only the radiative loss of a perfect absorber with that gap, a film's efficiency would be 28.6%. That is as uncertain as the absorption near the edge.", "The shift exceeds the gap that it corrects, so the strength of the absorption near the edge is uncertain. Where that absorption is strong, the index is uncertain too, even at long wavelengths. In a magnet one shift for all transitions is crude, and those within an ion's own shell, which colour many such crystals, are missing. Local fields would lower the index and the absorption most for light polarised perpendicular to its layers. In our tests on four layered semiconductors, that index less the one within the layers was 0.2 to 0.6 too high, so a large birefringence may be half the real one, and a small one many times too small or of the wrong sign.", "The remaining notes are on the crystal's structure and ground state.", "The gap in r²SCAN+U+rVV10 may be too narrow, but a U on Mo or W can also open a gap in a crystal that is really a metal."]}, "run_times": {"this_property": ["HSE06 single point with band energies (8 atoms, 36 k-points, bands at 10 k-points, spin-polarised): 35 s on 16 vCPUs (Intel Xeon).", "r²SCAN+U+rVV10 single point with independent-particle optics (8 atoms, 192 k-points, 75 bands, k·p interpolation between the k-points, spin-polarised): 57 s on 16 vCPUs (Intel Xeon).", "r²SCAN+U+rVV10 single point with independent-particle optics (8 atoms, 192 k-points, 1 k-point for the optics, 16 empty bands, spin-polarised): 38 s on 16 vCPUs (Intel Xeon).", "Together these used 35 vCPU-minutes."]}}